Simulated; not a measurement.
{"formula": "Ba2Zn4InAl3", "space_group": "P-4m2", "property": "Bader charges", "method": {"name": "r²SCAN, with Bader's analysis of the density", "program": "our DFT code", "known_error": "In our tests on over 100 crystals, our DFT code's and VASP's mean charges of an element differed by 0.01 e in the median, and by about 0.3 e at most, in perchlorates, where our DFT code's match a calculation with all the electrons."}, "notes": ["Sites are numbered by element in the order of the structure's list, and are given only where an element's atoms differ by 0.05 e or more.", "A Bader charge is not an oxidation state: in a salt it's usually smaller, and in an alloy it also counts how the atoms share the space.", "Our own script averages the atoms' charges, and gives any maximum of the density on a bond between two like atoms of a non-metal or metalloid to those atoms.", "Electrons between the atoms, as in an electride, count as an atom's unless the density has a maximum there."], "structure": {"cell": {"a": 4.554, "c": 11.197}, "sites": [["Ba", "2g", 0, 0.5, 0.242], ["Zn", "1a", 0, 0, 0], ["Zn", "1b", 0.5, 0.5, 0], ["Zn", "2g", 0, 0.5, 0.6402], ["In", "1c", 0.5, 0.5, 0.5], ["Al", "1d", 0, 0, 0.5], ["Al", "2g", 0, 0.5, 0.88]], "relaxed_in": "r²SCAN", "starting_structure": "a calculated one from the Alexandria database"}, "values": {"mean_charges_e": {"Ba": 1.19, "Zn": -0.74, "In": -0.25, "Al": 0.28}, "charges_of_unlike_sites_e": {"Zn1": -0.76, "Zn2": -0.76, "Zn3": -0.71, "Al1": 0.21, "Al2": 0.31}, "mean_basin_volumes_Å3": {"Ba": 26.7, "Zn": 23.3, "In": 26.4, "Al": 19.8}}, "ground_state": {"method": "r²SCAN", "program": "our DFT code", "energy_above_hull_meV_per_atom": 52, "magnetic_order": "none"}, "run_times": {"this_property": ["Our DFT code, r²SCAN single point with Bader charges (10 atoms, 384 k-points): 41 s on 4 vCPUs (AMD EPYC)."]}}